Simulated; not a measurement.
{"formula": "SrSiO3", "space_group": "P2_1/c", "property": "point defect", "of": {"defect": "F on O's site", "site": ["O", "4e", 0.3979, 0.629, 0.5471]}, "method": {"name": "HSE06 supercell at one k-point, with the atoms held where r²SCAN left them after a search in PBEsol, and corrected for its size", "program": "VASP 6.6.1, with our DFT code for the band gap and the permittivities, and pydefect 0.10.1 for the correction"}, "notes": ["Only the nearest neighbours are listed, so longer bonds may be left out.", "The remaining notes are on the crystal's structure and ground state.", "The measured crystal that matches it was made under high pressure, and may be only metastable at normal pressure.", "A real form can lie above another if it is made at high pressure or temperature. DFT can also misrank two forms, as r²SCAN puts rutile above anatase, and hcp Co above bcc.", "The gap in r²SCAN is typically 20 to 30% too narrow, by our tests."], "caution": "Some of these results are doubtful; see the notes after them.", "structure": {"cell": {"a": 7.476, "b": 6.079, "c": 13.487, "beta": 117}, "sites": [["Sr", "4e", 0.2151, 0.0994, 0.1256], ["Sr", "4e", 0.2565, 0.5907, 0.3404], ["Si", "4e", 0.1586, 0.0881, 0.4081], ["Si", "4e", 0.4505, 0.6498, 0.1183], ["O", "4e", 0.0122, 0.6163, 0.8529], ["O", "4e", 0.0564, 0.176, 0.8997], ["O", "4e", 0.3072, 0.0898, 0.3441], ["O", "4e", 0.318, 0.0596, 0.5422], ["O", "4e", 0.3979, 0.629, 0.5471], ["O", "4e", 0.4333, 0.6737, 0.2312]], "relaxed_in": "r²SCAN", "starting_structure": "a measured one from the Crystallography Open Database"}, "values": {"host_band_gap_eV": 6.51, "stable_charges": null, "transition_levels": [{"charges": "+1/-1", "above_valence_band_eV": null, "below_conduction_band_eV": null}]}, "ground_state": {"method": "r²SCAN", "program": "our DFT code", "energy_above_hull_meV_per_atom": 26, "magnetic_order": "none"}, "notes_on_the_results": {"notes": ["Charges from +1 to −1 were calculated, in a supercell of 80 atoms whose images lie 9.6 Å apart. There, at one mean-value k-point, away from Γ, VASP relaxed 13 defect structures with PBEsol, and then, with r²SCAN, the best at each charge that the defect held. A relaxation stops, often at its first step in the second functional, once it is predicted to gain under 4 meV more in the first or 8 meV in the second, and that gain is counted. One that runs out of steps may have up to 50 meV left. The size correction (after Kumagai and Oba) uses a static permittivity of 7.5 to 10.2 by axis. Of three sites it is on the one that is lowest at a charge of +1, by 0.29 and 1.56 eV in PBEsol. Its other charges were started only there, and on another site its levels may differ. Of the six sites that O has, only three were calculated.", "VASP then ran HSE06 on three of the defect's structures and on the perfect cell, with the atoms held. Those are the states that were stable in r²SCAN or might become so, and the hybrid hasn't tested any other charge. The valence-band top is the perfect cell's highest level, moved by r²SCAN's step from its k-point to the true top, and the gap of 6.5 eV is HSE06's by our DFT code.", "As the Fermi level rises through the gap, the defect's charge seems to go from +1 to −1. (+1/−1) isn't settled: at a charge of 0, the study in r²SCAN, with self-interaction taken out, traps its electron, and the hybrid binds it less than that study does, and by under 0.6 eV if at all, on a structure from that study. Whatever that state's energy, the charges +1 and −1 cross 5.16 eV above the valence-band top and 1.35 eV below the conduction-band bottom, so the donor level is at least that deep. The charge of −1 may not be stable at all, since the state at a charge of 0 may lie lower.", "Counting from the valence-band top, the study from r²SCAN's energies, in the same gap, has (+1/0) at 5.01 eV; (0/−1) unsettled at 5.24 eV. That study's energy at a charge of 0 isn't plain r²SCAN's, whose self-interaction tends to spread a carrier. The trapped electron's energy is taken from its orbital, as calculated in the same structure without that carrier. Not all of that study's levels are settled.", "At a charge of +1, it has 1 Si at 1.66 Å, where O had 1 Si at 1.59 Å. At a charge of −1, it has 3 Sr at 2.27 to 2.50 Å, 1 Si at 2.54 Å and 2 O at 2.57 to 2.64 Å, where O had 1 Si at 1.59 Å and 1 Sr at 2.50 Å, and lies 1.8 Å off the site.", "With self-interaction taken out, the study in r²SCAN traps an electron 1.49 eV from the conduction-band bottom, at a charge of 0. Methods can differ by half an eV or more on such a carrier, even on one structure.", "These further numbers aren't settled. A state at a charge of 0 isn't counted, since a carrier is bound less than in r²SCAN with its self-interaction taken out. If it is counted, then by HSE06's own states, at +1, 0 and −1, the metastable (+1/0) lies 0.53 eV below the conduction-band bottom.", "HSE06 often makes so wide a gap too narrow, by a few tenths of an eV or, in the widest, by over 2 eV, so levels may lie further from one edge or both than is given, and one just inside the true gap may be missed.", "The remaining notes are on the crystal's structure and ground state.", "The crystal lies 26 meV per atom above another structure of this formula, a measured one (COD 2006166) in space group C2/c."], "on_the_method": {"known_error": "Twenty donors' levels were 0.13 eV from measured ones on average, but the eight deeper than 0.1 eV were 0.3 off and the worst 1.2."}}, "run_times": {"this_property": ["Our DFT code, r²SCAN single point (40 atoms, 18 k-points): 12 s on 4 vCPUs (AMD EPYC 9R45).", "Our DFT code, HSE06 single point with band energies (40 atoms, 12 k-points, bands at 1 k-point): 93 s on 16 vCPUs (Intel Xeon).", "Our DFT code, r²SCAN single point with band energies (40 atoms, 36 k-points, bands at 4 k-points): 27 s on 4 vCPUs (Intel Xeon 6975P-C).", "Our DFT code, r²SCAN DFPT Γ-point phonons, permittivity and Born charges with their ground state (40 atoms, 18 k-points, further k-points of its own for the field's response): 2.2 min on 16 vCPUs (AMD EPYC).", "pydefect, finite-size charge corrections, 21 runs: 2 to 3 s each on 4 vCPUs, summing to 49 s.", "Its runs, timed or not, include those on the perfect crystal, and the semilocal search for the defect's structures."]}}